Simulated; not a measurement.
{"formula": "FeNiP6", "space_group": "C2/m", "property": "surface energy and work function", "of": {"face": "(1 1 0)", "terminations": ["half a plane of P, with 2 P at 0.32 Å beneath it as cut", "half a plane of P, with 2 P at 0.79 Å beneath it as cut"]}, "method": {"name": "r²SCAN on a slab", "program": "dft", "known_error": "In our r²SCAN tests, work functions were 0.2 eV too low on average and up to 0.7 (37 faces of 16 crystals), and five elements' mean surface energies within 21% of measurement; compounds' are untested."}, "notes": ["The slab has no spin, so any moment that Fe or Ni would take up at the face is left out.", "The surface stress is rough: in our test on one face of a metal, it went from 0.8 to 1.9 N/m with the mesh and the thickness.", "The cut leaves half of one plane on each side, and a face that ends in a whole plane can have very different values.", "The slab's two sides differ, so its energy and stress are their means, and any pair of numbers is in the order of the terminations.", "The slab is bare and stoichiometric. A learned potential (PET-OMat) chose its cut and starting positions, from which r²SCAN relaxed it, with its middle held. A reconstruction may have been missed, and no other thickness was tried."], "structure": {"cell": {"a": 10.913, "b": 7.736, "c": 7.725, "beta": 134.89}, "sites": [["Fe", "4e", 0.25, 0.25, 0], ["Ni", "4f", 0.25, 0.25, 0.5], ["P", "4i", 0.1471, 0, 0.5032], ["P", "4i", 0.1559, 0, 0.8025], ["P", "8j", 0.0056, 0.3549, 0.6568], ["P", "8j", 0.1449, 0.1512, 0.1397]], "relaxed_in": "r²SCAN", "starting_structure": "a calculated one from the Materials Project", "slab": {"atoms": 64, "thickness_A": 10.9, "surface_cell": {"a": 7.72, "b": 10.94, "gamma": 90.1}}}, "values": {"mean_surface_energy_J_per_m2": 1.54, "work_function_eV": [5.0, 5.04], "mean_tensile_surface_stress_averaged_over_directions_N_per_m": 0.1, "outer_atoms_move_out_from_slab_middle_A": [{"P": -0.34}, {"P": -0.04}]}, "ground_state": {"method": "r²SCAN", "program": "dft", "energy_above_hull_meV_per_atom": 0, "magnetic_order": "none"}, "notes_on_the_results": {"notes": ["The cut breaks 5.9 Fe–P (2.19 to 2.22 Å), 5.9 Ni–P (2.25 to 2.27 Å) and 2.4 P–P (2.24 to 2.34 Å) bonds per nm², for the two new faces together.", "Another cut of this face gives 1.52 J/m², as the mean of its two sides."]}, "run_times": {"this_property": ["The learned potential PET-OMat, first guess at the structure, which DFT may not use (16 atoms): 10 s on 4 vCPUs (AMD EPYC).", "The learned potential PET-OMat, screening and relaxations of candidate slabs, 4 runs (at most 112 atoms): from 62 s (1 face) to 4.8 min (14 faces) on 16 vCPUs, summing to 9.6 min.", "r²SCAN relaxation in a fixed cell, 5 runs (cell with vacuum): from 86 s (48 atoms, 25 k-points, 6 steps) to 5.4 min (64 atoms, 20 k-points, 7 steps) on 16 vCPUs (Intel Xeon), summing to 13 min.", "r²SCAN single point, 10 runs: from 24 s (16 atoms, 972 k-points) to 3.7 min (32 atoms, 540 k-points) on 16 vCPUs (Intel Xeon), summing to 19 min.", "Together these used 11 vCPU-hours.", "These runs were for 5 cuts of its faces together."]}}